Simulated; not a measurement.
{"material": "rutile TiO₂ with 2 Sc for Ti and 1 Mo for Ti in 16 formula units, in the lowest arrangement found, stress-free", "wanted": "its energy against competing phases", "series": ["rutile TiO₂ with 2 Sc for Ti in 16 formula units, made neutral, in the lowest arrangement found, stress-free: what makes it neutral changes", "rutile TiO₂ with n times 2 Sc for Ti and 1 Mo for Ti, in the lowest arrangement found, stress-free: the share changes", "rutile TiO₂ with 2 M for Ti and 1 Mo for Ti in 16 formula units, in the lowest arrangement found, stress-free: M changes", "rutile TiO₂ with 2 Sc for Ti and 1 M for Ti in 16 formula units, in the lowest arrangement found, stress-free: M changes"], "method": "Plane-wave PAW DFT in VASP 6.6.1 (a patched build, r10), at 0 K and without spin, in a neutral periodic cell, Ti₁₃Sc₂MoO₃₂. It has a cutoff of 600 eV, mostly the GW potentials, a correction for Pulay stress, and 8 k-points, moved a quarter of a step off Γ. The learned potential PET-MAD relaxed all 27 distinct arrangements of the added and missing atoms. It then searched for distortions from 201 shaken starts, and PBEsol relaxed its lowest 6 minima and went on from the lowest. The arrangements had two searches, of which the second and longer favoured symmetric ones, and replaced the first only if PBEsol put it 3 meV per formula unit lower. Each functional relaxed the atoms and the lattice itself, and went on downhill wherever a vibration at Γ was unstable, alone or with a strain, whose stiffness was taken from the learned potential. So only distortions with this cell's period were tried. Each other phase has its own search and relaxations, in a cell and on a k-mesh of its own. The α-PbO₂-type cell had no test of its vibrations in DFT. HSE06's energies are for the r²SCAN+rVV10 structures, as PBEsol's on a fine k-mesh plus the hybrid's change from it on a coarse one.", "definitions": "A formula unit is that of the undoped host, TiO₂, with its share of any added or missing atoms. Energies have no zero-point or thermal part, and no surfaces. A cell's framework is the bonds of the cations on Ti's sites, up to 1.3 times each one's mean length. The cell counts as its phase while it keeps most of the ideal framework's bonds, gains few others, and keeps roughly its shape, so it may be tilted, distorted, or rebuilt around a dopant. Coordinations are Hoppe's effective ones.", "known_errors": ["Against measurements, where the first method is judged by marks that were set beforehand.", "The enthalpy from undoped rutile to anatase, brookite and α-PbO₂-type TiO₂, in r²SCAN+rVV10, PBEsol, the LDA and HSE06: 3 changes are off by 169%, 287%, 240% and 305% of their mean size (mark 50%); the sign is right in 0, 0, 0 and 0 of 3 (mark 100%). That misses.", "Every method here puts undoped anatase, brookite and α-PbO₂-type TiO₂ below rutile, though all three are measured to lie above it.", "In four cases, finer k-meshes moved these energies by up to 1.5 meV per formula unit (6% of that difference), and HSE06's by up to 4 meV (1% of that one).", "A doped cell is one arrangement, and not an average over them. So the arrangement, and the cell's shape, can decide the sign of a change, and of a trend with the share.", "The learned potential slightly favours polar forms. Of the first 135 cells that were searched again from another seed, two ended lower, by 1 and 4 meV per formula unit. "], "the anatase phase's energy over the rutile one's, in meV per formula unit": {"r²SCAN+rVV10": 4.4, "PBEsol": -53.0, "LDA": -24.3, "HSE06": -86.5, "methods_agree_on_the_sign": "no"}, "the α-PbO₂-type phase's energy over the rutile one's, in meV per formula unit": {"r²SCAN+rVV10": -39.8, "PBEsol": -31.6, "LDA": -36.1, "HSE06": -25.2, "methods_agree_on_the_sign": "yes"}, "changes": {"from": "rutile TiO₂, stress-free", "the anatase phase's energy over the rutile one's, in meV per formula unit": {"r²SCAN+rVV10": 8.7, "PBEsol": 9.8, "LDA": 10.3, "HSE06": 4.8, "methods_agree_on_the_sign": "yes"}, "the α-PbO₂-type phase's energy over the rutile one's, in meV per formula unit": {"r²SCAN+rVV10": -13.2, "PBEsol": -9.2, "LDA": -7.6, "HSE06": -19.0, "methods_agree_on_the_sign": "yes"}}, "each_phase_in_r²SCAN+rVV10": {"rutile": {"space_group": "Fmm2", "a_b_c_A": [4.617, 4.617, 2.983], "volume_per_formula_unit_A3": 31.8, "mean_bond_A_and_coordination": {"Ti": [1.955, 5.8], "Sc": [2.058, 6.0], "Mo": [1.889, 5.6]}, "framework's_bonds": {"ideal": 96, "lost": 0, "new": 0}, "largest_shift_from_an_ideal_site_A": 0.14, "HSE06_gap_eV": 3.12}, "anatase": {"space_group": "P-4m2", "a_b_c_A": [3.796, 3.796, 9.673], "volume_per_formula_unit_A3": 34.85, "mean_bond_A_and_coordination": {"Ti": [1.946, 5.9], "Sc": [2.059, 5.9], "Mo": [1.891, 5.7]}, "framework's_bonds": {"ideal": 96, "lost": 0, "new": 0}, "largest_shift_from_an_ideal_site_A": 0.13, "HSE06_gap_eV": 3.63}, "α-PbO₂-type": {"space_group": "P1", "a_b_c_A": [4.575, 5.536, 4.935], "volume_per_formula_unit_A3": 31.25, "mean_bond_A_and_coordination": {"Sc": [2.087, 5.9], "Ti": [1.936, 5.4], "Mo": [1.864, 5.0]}, "framework's_bonds": {"ideal": 96, "lost": 0, "new": 0}, "largest_shift_from_an_ideal_site_A": 0.22, "HSE06_gap_eV": 3.67}}, "run_times": ["a search with the learned potential PET-MAD, 3 runs (48 atoms): 198 to 337 s each on 16 vCPUs (AMD EPYC).", "a search with the learned potential PET-MAD, 3 runs (48 atoms): 242 to 331 s each on 32 vCPUs (AMD EPYC, Intel Xeon).", "PBEsol relaxation in VASP, 27 runs (48 atoms): 164 to 1,498 s each on 32 vCPUs (AMD EPYC, Intel Xeon).", "PBEsol forces on displaced atoms in VASP, 29 runs (48 atoms): 1,035 to 3,138 s each on 32 vCPUs (AMD EPYC, Intel Xeon).", "r²SCAN+rVV10 relaxation in VASP, 4 runs (48 atoms): 610 to 2,170 s each on 32 vCPUs (AMD EPYC, Intel Xeon).", "PBEsol permittivity and Born charges by perturbation theory in VASP, 3 runs (48 atoms): 2,036 to 4,127 s each on 32 vCPUs (AMD EPYC, Intel Xeon).", "r²SCAN+rVV10 forces on displaced atoms in VASP, 8 runs (48 atoms): 1,148 to 1,958 s each on 32 vCPUs (AMD EPYC, Intel Xeon).", "r²SCAN+rVV10 relaxation under constant forces in VASP, 3 runs (48 atoms): 1,749 to 2,991 s each on 32 vCPUs (AMD EPYC, Intel Xeon).", "r²SCAN+rVV10 levels on a fine mesh in VASP (48 atoms): 1,015 s on 32 vCPUs (Intel Xeon).", "PBEsol relaxation under constant forces in VASP, 2 runs (48 atoms): 1,142 to 1,254 s each on 32 vCPUs (AMD EPYC, Intel Xeon).", "PBEsol levels on a fine mesh in VASP, 4 runs (48 atoms): 588 to 1,218 s each on 32 vCPUs (AMD EPYC, Intel Xeon).", "LDA relaxation in VASP, 4 runs (48 atoms): 189 to 1,208 s each on 32 vCPUs (AMD EPYC, Intel Xeon).", "LDA forces on displaced atoms in VASP, 5 runs (48 atoms): 455 to 2,012 s each on 32 vCPUs (AMD EPYC, Intel Xeon).", "LDA permittivity and Born charges by perturbation theory in VASP (48 atoms): 5,149 s on 32 vCPUs (Intel Xeon).", "LDA relaxation under constant forces in VASP, 2 runs (48 atoms): 570 to 1,316 s each on 32 vCPUs (Intel Xeon).", "LDA levels on a fine mesh in VASP (48 atoms): 512 s on 32 vCPUs (Intel Xeon).", "HSE06 single point in VASP, 3 runs (48 atoms): 1,209 to 2,145 s each on 32 vCPUs (AMD EPYC, Intel Xeon).", "dielectric-dependent hybrid single point in VASP (48 atoms): 1,434 s on 32 vCPUs (Intel Xeon)."]}